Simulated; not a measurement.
{"formula": "Ba4CoRe2O12", "space_group": "R-3m", "property": "refractive index and optical absorption", "method": {"name": "r²SCAN+U by independent particles, moved to HSE06's gap, without excitons, local fields, phonons or spin–orbit coupling", "program": "dft", "known_error": "We have no test on magnets, and in our tests on 54 other crystals with direct gaps over 1.2 eV, it missed the refractive index measured below the gap by 3% on average."}, "notes": ["In a magnet one shift for all transitions is crude, and those within an ion's own shell, which colour many such crystals, are missing. If p, d or f levels of Re form a band edge, spin–orbit coupling mixes them, which can brighten a weak or forbidden transition, though not one that parity forbids, and can shrink the spread between polarisations.", "The onsets share the error of HSE06's gap. In our tests on 44 magnetic insulators of 3d metals, HSE06 missed the measured gap, mostly an edge of absorption, by 0.7 eV on average, and was usually too wide.", "Coordinates of k are in the reciprocal axes of the conventional cell.", "The remaining notes are on the crystal's structure and ground state.", "In our tests on oxides, the gap in r²SCAN with a U missed measured ones by 0.5 eV on average, and was about as often too wide as too narrow.", "r²SCAN+U can choose the wrong magnetic order, or give one to a crystal that really has none."], "caution": "The crystal's structure or ground state is in some doubt; see the notes after the results.", "values": {"refractive_index_at_long_wavelengths": 2.32, "electronic_permittivity": 5.4, "refractive_index_at_589_nm": 2.48, "refractive_index_at_589_nm_by_polarisation": {"across c": 2.49, "along c": 2.46}, "birefringence_at_long_wavelengths": 0.032, "birefringence_at_589_nm": 0.033, "abbe_number": null, "onset_of_direct_absorption_at_1_per_μm_eV": 2.85, "onset_above_band_gap_eV": 0.36, "onset_of_direct_absorption_at_10_per_μm_eV": 3.15, "direct_absorption_at_589_nm_per_μm": 0, "efficiency_of_an_ideal_solar_cell_0.5_μm_thick_by_direct_absorption_percent": 6.3}, "structure": {"cell": {"a": 5.715, "c": 27.807}, "sites": [["Ba", "6c", 0, 0, 0.131], ["Ba", "6c", 0, 0, 0.2919], ["Co", "3a", 0, 0, 0], ["Re", "6c", 0, 0, 0.4192], ["O", "18h", 0.1562, 0.8438, 0.4541], ["O", "18h", 0.1567, 0.8433, 0.6229]], "relaxed_in": "r²SCAN+U (U = 2.3 eV on Co)", "starting_structure": "a calculated one from the Materials Project"}, "ground_state": {"method": "r²SCAN+U", "program": "dft", "energy_above_hull_meV_per_atom": 0, "magnetic_order": "ferromagnetic", "kind_of_order_is_decided_in_this_method": false}, "notes_on_the_results": {"notes": ["Every transition is moved up by 0.69 eV, which makes the least direct gap 2.56 eV, as in HSE06. The band gap in HSE06 is 2.49 eV, and without phonons nothing is absorbed between the two.", "The transition across r²SCAN+U's least direct gap, at a point near k = (0, 0.5, 0.25), is forbidden or nearly so: its Kane energy 2|p|²/m is under 0.01 eV. The first transition at that point whose mean Kane energy is 1 eV or more lies 1.56 eV higher.", "Some polarisation reaches 1 per μm at 2.81 eV, and at 2.91 eV all of them do, a spread of 0.10 eV. By axis, it is first reached at 2.81 eV across c and 2.91 eV along c.", "Up to 10 eV, the mean ε₂, smoothed, has peaks of 8.7 at 4.6 eV and 4.3 at 8.3 eV.", "The mean index rises by 0.1610 from 656 to 486 nm, for an Abbe number of 9.2, which doesn't count, since the crystal absorbs at or near those wavelengths.", "Sunlight (AM1.5G) offers 6.3 mA/cm² above the band gap of 2.49 eV, of which a film 500 nm thick on a mirror, with no reflection at its front, absorbs 3.2 by direct transitions. With only the radiative loss of a perfect absorber with that gap, a film's efficiency would be 6.3%.", "The remaining notes are on the crystal's structure and ground state.", "The magnetic order is undecided, since the lowest states are too close to rank with confidence.", "The gap depends on the order: in r²SCAN+U and on the same k-points, another state, with opposed spins and no net moment, has a gap that is 0.11 eV wider."]}, "run_times": {"this_property": ["HSE06 single point with band energies (19 atoms, 32 k-points, bands at 2 k-points, spin-polarised): 67 s on 16 vCPUs (AMD EPYC).", "r²SCAN+U single point with independent-particle optics, 2 runs (19 atoms, 200 k-points, spin-polarised): 27 s (1 k-point for the optics, 63 empty bands) and 8.3 min (92 empty bands) on 16 vCPUs (AMD EPYC).", "Together these used 2.6 vCPU-hours."]}}